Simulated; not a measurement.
{"formula": "NdTeF", "space_group": "P4/nmm", "property": "orbital make-up of the electronic states", "method": {"name": "r²SCAN, with Löwdin's projections of the states", "program": "our DFT code", "known_error": "In our tests on 61 crystals, our DFT code and VASP agreed within 0.05 eV on a centre and 1 point on a share nine times in ten, but another choice of orbitals often changes a share by 10 to 60% of itself, and typically moves a centre by 0.1 eV, or by 0.3 for an early metal's d and 0.7 for a metal's p."}, "notes": ["Our DFT code projects the states on free atoms' orbitals, made orthogonal by Löwdin's method, and our own script averages over energy, so counts and shares are approximate.", "A shell's centre is the mean energy of the middle 80% of its filled states, over all its element's atoms, and its marks are the means around their 10% and 90% points. Its count includes its share of the bonds, so a formally empty shell has one too.", "What a shell has below the lowest energy that is counted, as in the 2s bands of N, O and F, is left out, so its count can be short.", "Energies are from the valence-band top, and states are counted down to −12 eV, or −17 for Te 5s. A shell may have gaps between its marks, so its centre is a mean and needn't be a level. Weight in a distant band can pull a mark far out, and the centre too.", "The shares of the highest filled and the lowest empty state are means over any states that are degenerate with them. Those within 0.3 eV can differ, since a flatter band nearby can outweigh that state.", "The rest of the states lies in shells that aren't named, such as most elements' outer s, or in no orbital, as between the atoms. Most metals' empty p shells aren't projected on, so their neighbours' counts and shares take in part of that weight.", "The d shell of Nd is wide enough to take in part of the neighbours' states, so its weight in the filled states can be too high.", "These states are calculated without spin–orbit coupling, which would split Te 5p.", "The remaining notes are on the crystal's structure and ground state.", "Nd is calculated as trivalent, with its 4f electrons held in the core, so their moment and levels are left out. Its PAW file is pslibrary's, regenerated with an added f projector that was set by agreement with VASP.", "With spin–orbit coupling a gap in r²SCAN is usually too narrow, so it needn't be nearer the real one than the gap without.", "The ground state's values with spin–orbit coupling are our DFT code's without it, plus the changes that VASP finds in r²SCAN, since our DFT code can't add it with our PAW files that hold 4f electrons in the core."], "caution": "The crystal's structure or ground state is in some doubt; see the notes after the results.", "structure": {"origin_choice": 2, "cell": {"a": 4.215, "c": 7.583}, "sites": [["Nd", "2c", 0.25, 0.25, 0.1963], ["Te", "2c", 0.25, 0.25, 0.6453], ["F", "2a", 0.75, 0.25, 0]], "relaxed_in": "r²SCAN", "starting_structure": "a calculated one from the Materials Project"}, "values": {"filled_shells": {"Nd 5d": {"electrons_per_atom": 1.6, "centre_eV": -3.52, "lower_mark_eV": -9.0, "upper_mark_eV": -0.9}, "Te 5s": {"electrons_per_atom": 1.7, "centre_eV": -10.54, "lower_mark_eV": -11.2, "upper_mark_eV": -9.4}, "Te 5p": {"electrons_per_atom": 4.5, "centre_eV": -2.07, "lower_mark_eV": -3.5, "upper_mark_eV": -0.7}, "F 2p": {"electrons_per_atom": 5.6, "centre_eV": -6.67, "lower_mark_eV": -7.2, "upper_mark_eV": -6.0}}, "shares_within_0.3_eV_of_the_valence_band_top_percent": {"Te 5p": 81, "Nd 5d": 14, "F 2p": 2, "Te 5s": 1, "the rest": 3}, "shares_within_0.3_eV_of_the_conduction_band_bottom_percent": {"Nd 5d": 86, "Te 5p": 2, "the rest": 12}, "shares_of_the_highest_filled_state_percent": {"Te 5p": 85, "Nd 5d": 11, "F 2p": 2, "the rest": 2}, "shares_of_the_lowest_empty_state_percent": {"Nd 5d": 88, "the rest": 12}}, "ground_state": {"method": "r²SCAN", "program": "our DFT code", "energy_above_hull_meV_per_atom": 46, "magnetic_order_without_4f_moments": "none"}, "notes_on_the_results": {"notes": ["The remaining notes are on the crystal's structure and ground state.", "The ground state's band edges weren't searched for again with spin–orbit coupling, so its gap with that may be too wide.", "At its size, the gap in r²SCAN is typically 20 to 40% too narrow, by our tests, and can be under half the real one."]}, "run_times": {"this_property": ["Our DFT code, r²SCAN single point with density of states (6 atoms, 196 k-points, 1,352-point k-mesh for the density of states): 17 s on 4 vCPUs (AMD EPYC)."]}}